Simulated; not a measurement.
{"formula": "Hf3Pd4Bi2Sb2", "space_group": "I-42m", "property": "infrared spectrum", "method": {"name": "r²SCAN, from the harmonic vibrations at Γ and the Born charges", "program": "dft", "known_error": "In our tests of r²SCAN on 200 measured infrared and Raman lines of 41 crystals, half of the frequencies were within 1.6% and nine in ten within 7%, soft ones worst, but no intensity was compared with a measurement."}, "notes": ["By symmetry, the optical modes are 3A1 + 2B1, seen in Raman spectra alone; 5B2 + 9E, seen in both Raman and infrared spectra; and 2A2, seen in neither.", "Only a few kinds of bond are examined in naming a mode's motion, so it may also stretch others.", "The lines are at their harmonic, transverse frequencies. Stability away from Γ wasn't calculated. Intensities are areas, averaged over directions and for a mole of the formula as it's written. A relative one has the largest as 100, and is null where symmetry forbids the line. Brackets give the direction of the field that is absorbed. Only the main shares of the kinetic energy are given.", "The values leave out spin–orbit coupling.", "The remaining notes are on the crystal's structure and ground state.", "Without spin–orbit coupling, the gap in r²SCAN of a compound of Pb, Bi or Po can be far wider than the real one, as it is in PbTe and Bi₂Te₃."], "values": {"infrared_active_lines": 14, "strongest_line_cm-1": 178, "its_intensity_km_per_mol": 580, "total_intensity_km_per_mol": 1330, "highest_polar_longitudinal_frequency_cm-1": 197, "lines": [{"frequency_cm-1": 73, "symmetry": "E (⊥ c)", "relative_intensity": 0, "raman_active": true, "kinetic_energy": "Bi 74%"}, {"frequency_cm-1": 95, "symmetry": "A1", "relative_intensity": null, "raman_active": true, "kinetic_energy": "Sb 68%, Pd 32%"}, {"frequency_cm-1": 95, "symmetry": "E (⊥ c)", "relative_intensity": 0, "raman_active": true, "kinetic_energy": "Bi 50%, Pd 23%"}, {"frequency_cm-1": 96, "symmetry": "A2", "relative_intensity": null, "raman_active": false, "kinetic_energy": "Bi 77%, Pd 23%"}, {"frequency_cm-1": 101, "symmetry": "B2 (∥ c)", "relative_intensity": 0, "raman_active": true, "kinetic_energy": "Hf 58%, Sb 22%, Bi 19%"}, {"frequency_cm-1": 102, "symmetry": "E (⊥ c)", "relative_intensity": 3, "raman_active": true, "kinetic_energy": "Hf 73%, Pd 23%"}, {"frequency_cm-1": 111, "symmetry": "E (⊥ c)", "relative_intensity": 0, "raman_active": true, "kinetic_energy": "Hf 56%, Sb 32%"}, {"frequency_cm-1": 112, "symmetry": "B1", "relative_intensity": null, "raman_active": true, "kinetic_energy": "Hf 72%, Pd 28%"}, {"frequency_cm-1": 116, "symmetry": "E (⊥ c)", "relative_intensity": 8, "raman_active": true, "kinetic_energy": "Pd 39%, Hf 31%, Sb 21%"}, {"frequency_cm-1": 124, "symmetry": "B2 (∥ c)", "relative_intensity": 2, "raman_active": true, "kinetic_energy": "Hf 40%, Sb 35%, Pd 23%"}, {"frequency_cm-1": 143, "symmetry": "B2 (∥ c)", "relative_intensity": 6, "raman_active": true, "kinetic_energy": "Bi 45%, Hf 39%, Pd 17%"}, {"frequency_cm-1": 152, "symmetry": "E (⊥ c)", "relative_intensity": 10, "raman_active": true, "kinetic_energy": "Hf 40%, Bi 25%, Sb 18%"}, {"frequency_cm-1": 163, "symmetry": "B1", "relative_intensity": null, "raman_active": true, "kinetic_energy": "Pd 72%, Hf 28%", "motion": "stretches Pd–Bi"}, {"frequency_cm-1": 165, "symmetry": "A1", "relative_intensity": null, "raman_active": true, "kinetic_energy": "Pd 99%"}, {"frequency_cm-1": 165, "symmetry": "B2 (∥ c)", "relative_intensity": 13, "raman_active": true, "kinetic_energy": "Pd 68%, Hf 18%"}, {"frequency_cm-1": 176, "symmetry": "A2", "relative_intensity": null, "raman_active": false, "kinetic_energy": "Pd 77%, Bi 23%", "motion": "stretches Pd–Bi"}, {"frequency_cm-1": 178, "symmetry": "E (⊥ c)", "relative_intensity": 100, "raman_active": true, "kinetic_energy": "Pd 72%, Hf 20%", "motion": "stretches Pd–Bi"}, {"frequency_cm-1": 182, "symmetry": "A1", "relative_intensity": null, "raman_active": true, "kinetic_energy": "Pd 69%, Sb 31%", "motion": "stretches Pd–Sb"}, {"frequency_cm-1": 186, "symmetry": "B2 (∥ c)", "relative_intensity": 57, "raman_active": true, "kinetic_energy": "Pd 65%, Sb 22%", "motion": "stretches Pd–Sb"}, {"frequency_cm-1": 191, "symmetry": "E (⊥ c)", "relative_intensity": 28, "raman_active": true, "kinetic_energy": "Pd 47%, Sb 45%", "motion": "stretches Pd–Sb"}, {"frequency_cm-1": 197, "symmetry": "E (⊥ c)", "relative_intensity": 0, "raman_active": true, "kinetic_energy": "Sb 47%, Pd 35%, Hf 17%", "motion": "stretches Pd–Sb"}]}, "structure": {"cell": {"a": 6.366, "c": 12.676}, "sites": [["Hf", "2a", 0, 0, 0], ["Hf", "4d", 0, 0.5, 0.25], ["Pd", "8i", 0.2375, 0.2375, 0.1334], ["Bi", "4c", 0, 0.5, 0], ["Sb", "4e", 0, 0, 0.2608]], "relaxed_in": "r²SCAN", "starting_structure": "a calculated one from the Open Quantum Materials Database"}, "ground_state": {"method": "r²SCAN", "program": "dft", "energy_above_hull_meV_per_atom": 0, "magnetic_order": "none"}, "notes_on_the_results": {"notes": ["The Born charges, as means over directions and each element's atoms, are 2.90 for Hf, −2.77 for Pd, 0.40 for Bi and 0.80 for Sb. A line's dipole needn't follow from the mean Born charges, since their principal values run from 2.04 to 3.40 for Hf, from −0.06 to 1.23 for Bi and from 0.43 to 1.12 for Sb."]}, "run_times": {"this_property": ["r²SCAN DFPT Γ-point phonons, permittivity and Born charges with their ground state (11 atoms, 5×5×5 k-mesh, further k-points of its own for the field's response): 3.5 min on 16 vCPUs (Intel Xeon)."]}}